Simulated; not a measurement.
{"formula": "ZnBe3Se4", "space_group": "P-43m", "property": "point defect", "of": {"defect": "Be vacancy"}, "method": {"name": "HSE06 supercell at one k-point, with the atoms held where r²SCAN left them after a search in PBEsol, and corrected for its size", "program": "VASP 6.6.1, with our DFT code for the band gap and the permittivities, and pydefect 0.10.1 for the correction", "known_error": "This sort of defect wasn't checked systematically, but donors' levels deeper than 0.1 eV were 0.3 eV from measured ones on average, and anion vacancies' 0.5 eV; it binds localised holes less deeply than our study in r²SCAN, by up to 2 eV in the widest gaps."}, "notes": ["At a charge of 0 or above, the vacancy's holes can bond the anions around it in many ways. So further starting structures brought those anions together, or moved one towards the empty site. The most promising new structures, if any, were also relaxed in r²SCAN, and count where it finds them clearly lower. A still lower one isn't ruled out.", "The remaining notes are on the crystal's structure and ground state.", "The gap in r²SCAN is typically 20 to 30% too narrow, by our tests."], "caution": "Some of these results are doubtful; see the notes after them.", "structure": {"cell": {"a": 5.293}, "sites": [["Zn", "1a", 0, 0, 0], ["Be", "3c", 0, 0.5, 0.5], ["Se", "4e", 0.2618, 0.2618, 0.2618]], "relaxed_in": "r²SCAN", "starting_structure": "a calculated one, made by putting other elements into a structure from the Materials Project or the Crystallography Open Database and relaxing it with the learned potential PET-OMat"}, "values": {"host_band_gap_eV": 3.56, "stable_charges": null, "transition_levels": [{"charges": "+2/-1", "above_valence_band_eV": null, "below_conduction_band_eV": null}, {"charges": "-1/-2", "above_valence_band_eV": 1.09, "below_conduction_band_eV": 2.47}]}, "ground_state": {"method": "r²SCAN", "program": "our DFT code", "energy_above_hull_meV_per_atom": 25, "magnetic_order": "none"}, "notes_on_the_results": {"notes": ["Charges from +4 to −2 were calculated, in a supercell of 64 atoms whose images lie 10.6 Å apart. There, at one mean-value k-point, away from Γ, VASP relaxed 26 defect structures with PBEsol, and then, with r²SCAN, the best at each charge that the defect held. A relaxation stops, often at its first step in the second functional, once it is predicted to gain under 4 meV more in the first or 8 meV in the second, and that gain is counted. One that runs out of steps may have up to 50 meV left. The size correction (after Kumagai and Oba) uses a static permittivity of 8.1.", "VASP then ran HSE06 on five of the defect's structures and on the perfect cell, with the atoms held. Those are the states that were stable in r²SCAN or might become so, and the hybrid hasn't tested any other charge. The valence-band top is the perfect cell's highest level, moved by r²SCAN's step from its k-point to the true top, and the gap of 3.6 eV is HSE06's by our DFT code.", "As the Fermi level rises through the gap, the defect's charge seems to go from +2 to −1, then −2. (+2/−1) isn't settled: at a charge of +1, no state was found that holds its electron, but with a calculated band mass of 0.52 free-electron masses that would be bound too tightly for a hydrogen-like model. The charge of +2 may not be stable at all, since the state at a charge of 0 may lie lower. The charge of −1 may not be stable at all, since the state at a charge of +1 may lie lower. (−1/−2) lies 1.09 eV above the valence-band top and 2.47 eV below the conduction-band bottom.", "Counting from the valence-band top, the study from r²SCAN's energies, in the same gap, has (+2/−1) unsettled at 0.21 eV; (−1/−2) at 1.24 eV. That study's energy at a charge of −1 isn't plain r²SCAN's, whose self-interaction tends to spread a carrier. The trapped hole's energy is taken from its orbital, as calculated in the same structure without that carrier. Not all of that study's levels are settled.", "At a charge of −2, its 4 nearest Se (at first 2.26 Å away) move by under 0.05 Å on average. At a charge of −1, with one unpaired electron and 61% of the atoms' spin on two Se, its 4 nearest Se (at first 2.26 Å away) move about 0.05 Å outwards. At a charge of +2, one Se atom nearby moves 2.6 Å, into the empty site, and then has 3 Se at 2.47 to 2.65 Å.", "At a charge of −1 a carrier has a wide orbital, which in so small a cell gains up to 0.11 eV too much by exchange with itself, so it may be bound that much less. With self-interaction taken out, the study in r²SCAN traps a hole 1.24 eV from the valence-band top, at a charge of −1. Methods can differ by half an eV or more on such a carrier, even on one structure.", "These further numbers aren't settled. By HSE06's own states, at +3, +2, −1 and −2, (+2/−1) lies 0.32 eV above the valence-band top. The energy of so spread a hole depends on the cell. At its one k-point, the perfect crystal's highest filled level lies 0.15 eV below the valence-band top, and the hole gains up to 0.11 eV by exchange with itself.", "At a charge of +2 it has in effect become Se on Be's site beside a vacancy of Se. No barrier to that change was calculated, so a plain vacancy may persist, with other levels. Only the nearest neighbours are listed, so longer bonds may be left out.", "HSE06 often makes so wide a gap too narrow, by a few tenths of an eV or, in the widest, by over 2 eV, so levels may lie further from one edge or both than is given, and one just inside the true gap may be missed."]}, "run_times": {"this_property": ["Our DFT code, r²SCAN single point (8 atoms, 54 k-points): 6 s on 4 vCPUs (AMD EPYC).", "Our DFT code, HSE06 single point (8 atoms, 32 k-points): 10 s on 16 vCPUs (AMD EPYC).", "Our DFT code, r²SCAN single point with band energies (8 atoms, 128 k-points, bands at 4 k-points): 9 s on 4 vCPUs (AMD EPYC).", "Our DFT code, r²SCAN DFPT Γ-point phonons, permittivity and Born charges with their ground state (8 atoms, 54 k-points, further k-points of its own for the field's response): 44 s on 4 vCPUs (AMD EPYC).", "pydefect, finite-size charge corrections, 35 runs: 2 to 4 s each on 4 vCPUs (AMD EPYC), summing to 88 s.", "Its runs, timed or not, include those on the perfect crystal, and the semilocal search for the defect's structures."]}}